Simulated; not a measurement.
{"formula": "Cu3Sn", "space_group": "Pmmn", "property": "surface energy and work function", "of": {"face": "(0 1 0)", "termination": "half a plane of CuSn, with 2 Cu at 1.37 Å beneath it as cut"}, "method": {"name": "r²SCAN on a slab", "program": "dft", "known_error": "In our r²SCAN tests, work functions were 0.2 eV too low on average and up to 0.7 (37 faces of 16 crystals), and five elements' mean surface energies within 21% of measurement; compounds' are untested."}, "notes": ["The surface stress is rough: in our test on one face of a metal, it went from 0.8 to 1.9 N/m with the mesh and the thickness.", "The cut leaves half of one plane on each side, and a face that ends in a whole plane can have very different values.", "The cut breaks 29.2 Cu–Cu (2.58 to 2.96 Å) and 29.2 Cu–Sn (2.70 to 2.76 Å) bonds per nm², for the two new faces together.", "The slab is bare and stoichiometric. A learned potential (PET-OMat) chose its cut and starting positions, from which r²SCAN relaxed it. A reconstruction may have been missed, and no other thickness was tried.", "The values leave out spin–orbit coupling.", "The remaining notes are on the crystal's structure and ground state.", "r²SCAN puts grey tin, the reference for Sn, about 0.1 eV per atom too far below white tin, the metal (against the real difference in Mehl et al., arXiv:2010.07168). So a metal's formation energy can be about 0.1 eV too high for each Sn atom, as our fit to measured intermetallics also finds, with a wide scatter. That changes its energy above the hull only where elemental Sn is a competing phase."], "caution": "The crystal's structure or ground state is in some doubt; see the notes after the results.", "structure": {"origin_choice": 2, "cell": {"a": 4.288, "b": 5.46, "c": 4.792}, "sites": [["Cu", "2a", 0.25, 0.25, 0.201], ["Cu", "4e", 0.25, 0.503, 0.6553], ["Sn", "2b", 0.25, 0.75, 0.1578]], "relaxed_in": "r²SCAN", "starting_structure": "a calculated one from the Materials Project", "slab": {"atoms": 48, "thickness_A": 16.4, "surface_cell": {"a": 4.29, "b": 9.58, "gamma": 90.0}}}, "values": {"surface_energy_J_per_m2": 1.13, "work_function_eV": 4.43, "tensile_surface_stress_averaged_over_directions_N_per_m": 0.8, "outer_atoms_move_out_from_slab_middle_A": {"Cu": -0.29, "Sn": 0.0}}, "ground_state": {"method": "r²SCAN", "program": "dft", "energy_above_hull_meV_per_atom": 32, "magnetic_order": "none"}, "notes_on_the_results": {"notes": ["Another cut of this face gives 1.15 J/m², as the mean of its two sides.", "Another cut of this face gives 1.09 J/m².", "The remaining notes are on the crystal's structure and ground state.", "Another structure of this formula, one from the Materials Project in space group P6_3/mmc, lies 5 meV per atom below the crystal."]}, "run_times": {"this_property": ["The learned potential PET-OMat, first guess at the structure, which DFT may not use (8 atoms): 9 s on 4 vCPUs (Intel Xeon).", "The learned potential PET-OMat, screening and relaxations of candidate slabs, 3 runs (at most 112 atoms): from 25 s (1 face) to 2.4 min (12 faces) on 16 vCPUs (AMD EPYC), summing to 3.7 min.", "r²SCAN relaxation in a fixed cell (24 atoms, 63 k-points, cell with vacuum, 4 steps): 1.7 min on 4 vCPUs (AMD EPYC).", "r²SCAN relaxation in a fixed cell, 4 runs (cell with vacuum): from 20 s (24 atoms, 56 k-points, 4 steps) to 2.1 min (48 atoms, 36 k-points, 5 steps) on 16 vCPUs (AMD EPYC), summing to 4.7 min.", "r²SCAN single point, 3 runs: from 26 s (8 atoms, 1,920 k-points) to 2.0 min (24 atoms, 130 k-points, cell with vacuum) on 4 vCPUs (Intel Xeon 6975P-C), summing to 2.9 min.", "r²SCAN single point, 6 runs: from 14 s (8 atoms, 1,872 k-points) to 2.4 min (48 atoms, 78 k-points, cell with vacuum) on 16 vCPUs (AMD EPYC), summing to 6.5 min.", "Together these used 4.3 vCPU-hours.", "These runs were for 5 cuts of its faces together."]}}